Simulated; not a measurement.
{"formula": "Ta4IrC2", "space_group": "Cmcm", "property": "relaxed structure and formation energy", "method": {"name": "r²SCAN", "program": "dft", "known_error": "On alloys and other crystals with few anions or none in our tests, it missed measured formation enthalpies by 0.05 eV per atom and volumes by 1.5% on average. Its competing phases and elements may have used any of our builds. Put on one zero, their energies agreed within 0.13 meV per atom in nine of ten, but about one magnetic run in fifty ended in another state."}, "notes": ["A learned potential took the relaxation's first steps, and DFT finished it. No distortion of lower symmetry was looked for, except any that an order of spins or orbitals brings, so the crystal may be unstable against one.", "The values with spin–orbit coupling rest on a further run, with no atom moved. All the others leave it out.", "The hull is built from a list of measured and predicted phases of these elements, in the same method. Most of those were relaxed by a learned potential and then loosely by DFT, which in a few left the potential's cell as it was.", "In our tests the cohesive energies of 22 transition metals missed by 0.4 eV per atom on average, and a compound carries its elements' errors in proportion.", "The states at the Fermi level are averaged over about 0.1 eV.", "A label such as Ta1 counts that element's sites, in the structure's order.", "The formation energy is relative to bcc Ta, fcc Ir and graphite.", "Our list of phases has no other structure of this formula, so none was compared."], "values": {"formation_energy_eV_per_atom": -0.649, "energy_above_hull_meV_per_atom": 62, "cohesive_energy_eV_per_atom": 8.39, "band_gap_eV": 0.0, "states_at_fermi_level_per_eV_per_atom": 0.5, "unenhanced_sommerfeld_coefficient_mJ_per_K2_per_mol_of_atoms": 1.18, "density_g_per_cm3": 16.05, "volume_Å3_per_atom": 13.89, "magnetic_order": "none", "formation_energy_with_spin_orbit_eV_per_atom": -0.654, "band_gap_with_spin_orbit_eV": 0.0, "states_at_fermi_level_with_spin_orbit_per_eV_per_atom": 0.49, "dimensions_of_bonding": 3, "is_polar": false, "nearest_neighbours_Å": {"Ta–C": 2.19, "Ta–Ir": 2.6}, "neighbours": {"Ta1": "4 C at 2.26 Å, 2 Ir at 3.06 Å and 12 Ta at 3.12 to 3.38 Å", "Ta2": "2 C at 2.21 Å (152° apart), 3 Ir (2 at 2.60 and 1 at 3.35 Å) and 10 Ta (4 at 3.00, 2 at 3.17 and 4 at 3.38 Å)", "Ta3": "3 C at 2.19 Å, 2 Ir at 2.67 Å and 10 Ta at 2.91 to 3.26 Å", "Ir": "9 Ta (6 at 2.60 to 2.67 and 3 at 3.06 to 3.35 Å) and 2 Ir at 3.17 Å", "C": "6 Ta (3 at 2.19, 1 at 2.21 and 2 at 2.26 Å) [CTa₆ octahedron, angles 83 to 98°]"}, "lowest_mixture_of_other_formulas": [{"formula": "Ta2C", "space_group": "P-3m1", "share_of_atoms": 0.643, "formation_energy_eV_per_atom": -0.698, "structure_is_from": "the Materials Project"}, {"formula": "TaIr3", "space_group": "Pm-3m", "share_of_atoms": 0.191, "formation_energy_eV_per_atom": -0.751, "structure_is_from": "the Materials Project"}, {"formula": "Ta4C3", "space_group": "R-3m", "share_of_atoms": 0.167, "formation_energy_eV_per_atom": -0.715, "structure_is_from": "our own calculations"}], "energy_above_that_mixture_meV_per_atom": 62}, "structure": {"cell": {"a": 3.169, "b": 10.823, "c": 11.343}, "sites": [["Ta", "4a", 0, 0, 0], ["Ta", "4c", 0, 0.4149, 0.25], ["Ta", "8f", 0, 0.2654, 0.6064], ["Ir", "4c", 0, 0.1056, 0.25], ["C", "8f", 0, 0.3659, 0.0608]], "relaxed_in": "r²SCAN", "before_relaxation": {"source": "a calculated one from the Alexandria database", "space_group": "Cmcm", "cell": {"a": 3.196, "b": 10.861, "c": 11.392}, "sites": [["Ta", "4a", 0, 0, 0], ["Ta", "4c", 0, 0.4155, 0.25], ["Ta", "8f", 0, 0.265, 0.6062], ["Ir", "4c", 0, 0.1057, 0.25], ["C", "8f", 0, 0.3659, 0.0607]]}}, "notes_on_the_results": {"notes": ["Through its 4 C, Ta1 shares edges with 4 Ta, and corners with 12 Ta (Ta–C–Ta 93 to 176°). Through its 2 C, Ta2 shares corners with 10 Ta (Ta–C–Ta 86 to 164°). Through its 3 C, Ta3 shares edges with 3 Ta, and corners with 9 Ta (Ta–C–Ta 86 to 176°). That count leaves out Ir.", "No lower state came from starting with parallel or opposed spins. The first, coarse run had moments, which died in the relaxation."]}, "run_times": {"relaxation_and_ground_state": ["The learned potential PET-MAD, first guess at the structure, which DFT may not use (14 atoms): 13 s on 4 vCPUs (AMD EPYC).", "r²SCAN single point, 3 runs (14 atoms): from 14 s (225 k-points, light settings) to 22 s (48 k-points, spin-polarised) on 4 vCPUs (Intel Xeon), summing to 55 s.", "r²SCAN single point, 9 runs: from 6 s (14 atoms, 225 k-points, spin-polarised, light settings) to 50 s (28 atoms, 96 k-points, spin-polarised, light settings) on 16 vCPUs, summing to 3.2 min.", "r²SCAN relaxation, 2 runs (14 atoms, 192 k-points, spin-polarised): 48 s (9 steps) and 57 s (8 steps) on 16 vCPUs (Intel Xeon).", "r²SCAN single point with band energies (14 atoms, 240 k-points, bands at 234 k-points): 12 s on 16 vCPUs (AMD EPYC).", "r²SCAN single point with density of states (14 atoms, 96 k-points, 768-point k-mesh for the density of states): 10 s on 16 vCPUs (Intel Xeon).", "r²SCAN+SOC single point with density of states (14 atoms, 96 k-points, 768-point k-mesh for the density of states): 44 s on 16 vCPUs (Intel Xeon).", "Together these used 1.7 vCPU-hours."]}}